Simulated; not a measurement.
{"formula": "Hf2ZrNi4As4", "space_group": "Pm", "property": "band gap", "method": {"name": "HSE06, without phonons or spin–orbit coupling, but for the values that name the coupling", "program": "dft", "known_error": "In our tests HSE06 closed several narrow gaps, of up to 0.3 eV, and an optical one of 0.75 eV. A zero can also be false where the real crystal has a lower symmetry."}, "structure": {"cell": {"a": 6.402, "b": 3.797, "c": 7.19, "beta": 90.05}, "sites": [["Hf", "1a", 0, 0, 0], ["Hf", "1b", 0.4571, 0.5, 0.5131], ["Zr", "1a", 0.5084, 0, 0.1347], ["Ni", "1a", 0.1224, 0, 0.3795], ["Ni", "1a", 0.5989, 0, 0.7594], ["Ni", "1b", 0.3431, 0.5, 0.8802], ["Ni", "1b", 0.8311, 0.5, 0.2628], ["As", "1a", 0.2167, 0, 0.6964], ["As", "1a", 0.7546, 0, 0.4534], ["As", "1b", 0.2096, 0.5, 0.2], ["As", "1b", 0.723, 0.5, 0.9226]], "relaxed_in": "r²SCAN", "starting_structure": "a calculated one from the Open Quantum Materials Database"}, "values": {"band_gap_eV": 0.0, "band_gap_with_spin_orbit_eV": 0.0}, "ground_state": {"method": "r²SCAN", "program": "dft", "energy_above_hull_meV_per_atom": 20, "band_gap_eV": 0.0, "band_gap_with_spin_orbit_eV": 0.0, "magnetic_order": "none"}, "notes_on_the_results": {"notes": ["The valence and conduction bands overlap, by at least 0.51 eV.", "When HSE06 is made self-consistent with spin–orbit coupling, any gap is still under 0.05 eV."]}, "run_times": {"this_property": ["HSE06 single point with band energies (11 atoms, 105 k-points, bands at 16 k-points): 36 s on 16 vCPUs (AMD EPYC).", "HSE06+SOC single point with band energies (11 atoms, 105 k-points, bands at 4 k-points): 4.5 min on 32 vCPUs (AMD EPYC).", "Together these used 2.6 vCPU-hours."]}}